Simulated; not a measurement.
{"formula": "NiVSe2", "space_group": "P2_1/c", "property": "band gap", "method": {"name": "HSE06, without phonons or spin–orbit coupling", "program": "dft", "known_error": "In our tests on 44 magnetic insulators of 3d metals, HSE06 missed the measured gap, mostly an edge of absorption, by 0.7 eV on average, and was usually too wide."}, "notes": ["HSE06's band edges were sought on its k-mesh, at points where the ground state's bands lie at or near their edges, and where its own levels pointed to a narrower gap. So a place that symmetry doesn't fix is usually taken from those bands, and is only rough.", "HSE06 can open a false gap in a magnetic chalcogenide, pnictide or intermetallic compound of V, Cr, Fe, Co or Ni that is really a metal, or make a real gap far too wide: in one of our tests three times the measured one.", "Coordinates of k are in the reciprocal axes of the conventional cell.", "The remaining notes are on the crystal's structure and ground state.", "r²SCAN+rVV10 can choose the wrong magnetic order, or give one to a crystal that really has none."], "caution": "The crystal's structure or ground state is in some doubt; see the notes after the results.", "values": {"band_gap_eV": 0.8, "gap_type": "indirect", "valence_top_at": "near k = (0, 0.25, 0)", "conduction_bottom_at": "zone-boundary point k = (0.5, 0, 0)", "least_direct_gap_eV": 0.92, "least_direct_gap_at": "near k = (0, 0.25, 0)"}, "structure": {"cell": {"a": 7.479, "b": 5.879, "c": 7.534, "beta": 118.45}, "sites": [["Ni", "4e", 0.1297, 0.1431, 0.0596], ["V", "4e", 0.0295, 0.527, 0.8191], ["Se", "4e", 0.2102, 0.7436, 0.1413], ["Se", "4e", 0.3108, 0.2441, 0.3986]], "relaxed_in": "r²SCAN+rVV10", "starting_structure": "a guess, made by putting other elements into a known structure and scaling its cell"}, "ground_state": {"method": "r²SCAN+rVV10", "program": "dft", "energy_above_hull_meV_per_atom": 97, "band_gap_eV": 0.05, "magnetic_order": "antiferromagnetic"}, "notes_on_the_results": {"notes": ["The remaining notes are on the crystal's structure and ground state.", "Calculated moments can open a gap as narrow as this crystal's in one that is really a metal, as r²SCAN's do in TaSe₂, though a real gap may also be wider."]}, "run_times": {"this_property": ["HSE06 single point with band energies, 5 runs (16 atoms, 30 k-points, spin-polarised): from 93 s to 4.9 min (both of those: bands at 10 k-points) on 16 vCPUs, summing to 16 min.", "PBEsol+U single point, 2 runs (16 atoms, 8 k-points, spin-polarised): 14 to 23 s each on 4 vCPUs (Intel Xeon).", "PBEsol+U search for the lowest filling of the orbitals (16 atoms, 8 k-points, spin-polarised, light settings): 4.7 min on 4 vCPUs (Intel Xeon).", "Together these used 4.7 vCPU-hours."]}}